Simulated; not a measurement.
{"formula": "Rb2AsF6", "space_group": "Fm-3m", "property": "Bader charges", "method": {"name": "r²SCAN, with Bader's analysis of the density", "program": "our DFT code", "known_error": "In our tests on over 100 crystals, our DFT code's and VASP's mean charges of an element differed by 0.01 e in the median, and by about 0.3 e at most, in perchlorates, where our DFT code's match a calculation with all the electrons."}, "notes": ["A Bader charge is not an oxidation state: in a salt it's usually smaller, and in an alloy it also counts how the atoms share the space.", "Our own script averages the atoms' charges, and gives any maximum of the density on a bond between two like atoms of a non-metal or metalloid to those atoms.", "The remaining notes are on the crystal's structure and ground state.", "r²SCAN can choose the wrong magnetic order, or give one to a crystal that really has none."], "caution": "The crystal's structure or ground state is in some doubt; see the notes after the results.", "values": {"mean_charges_e": {"Rb": 0.92, "As": 2.51, "F": -0.73}, "mean_basin_volumes_Å3": {"Rb": 25.5, "As": 7.6, "F": 16.3}}, "structure": {"cell": {"a": 8.6}, "sites": [["Rb", "8c", 0.25, 0.25, 0.25], ["As", "4a", 0, 0, 0], ["F", "24e", 0.2203, 0, 0]], "relaxed_in": "r²SCAN", "starting_structure": "a calculated one from the Alexandria database"}, "ground_state": {"method": "r²SCAN", "program": "our DFT code", "energy_above_hull_meV_per_atom": 102, "magnetic_order": "antiferromagnetic"}, "notes_on_the_results": {"notes": ["The remaining notes are on the crystal's structure and ground state.", "Where a spin is spread over several atoms, as here, the gap in r²SCAN was typically about half of HSE06's in our tests."]}, "run_times": {"this_property": ["Our DFT code, r²SCAN single point with Bader charges (18 atoms, 108 k-points, spin-polarised): 84 s on 4 vCPUs (Intel Xeon)."]}}